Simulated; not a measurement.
{"formula": "Ni2BiAs", "space_group": "Pbcm", "property": "orbital make-up of the electronic states", "method": {"name": "r²SCAN, with Löwdin's projections of the states", "program": "our DFT code", "known_error": "In our tests on 61 crystals, our DFT code and VASP agreed within 0.05 eV on a centre and 1 point on a share nine times in ten, but another choice of orbitals often changes a share by 10 to 60% of itself, and typically moves a centre by 0.1 eV, or by 0.3 for an early metal's d and 0.7 for a metal's p."}, "notes": ["Our DFT code projects the states on free atoms' orbitals, made orthogonal by Löwdin's method, and our own script averages over energy, so counts and shares are approximate.", "A shell's centre is the mean energy of the middle 80% of its filled states, over all its element's atoms, and its marks are the means around their 10% and 90% points. Its count includes its share of the bonds, so a formally empty shell has one too.", "Energies are from the Fermi level, and states are counted down to −12 eV, or −17 for Bi 6s, Bi 6p, As 4s and As 4p. A shell may have gaps between its marks, so its centre is a mean and needn't be a level. Weight in a distant band can pull a mark far out, and the centre too.", "Densities of states are of both spins, and are converged to about 5%, except beside narrow peaks and in dips. Those at the Fermi level are averaged over about 0.1 eV, so beside a steep edge they take in its tail.", "The rest of the states lies in shells that aren't named, such as most elements' outer s, or in no orbital, as between the atoms. Most metals' empty p shells aren't projected on, so their neighbours' counts and shares take in part of that weight.", "These states are calculated without spin–orbit coupling, which would split Bi 6p."], "values": {"filled_shells": {"Ni 3d": {"electrons_per_atom": 8.9, "centre_eV": -2.07, "lower_mark_eV": -3.7, "upper_mark_eV": -0.9}, "Bi 6s": {"electrons_per_atom": 1.9, "centre_eV": -11.24, "lower_mark_eV": -13.1, "upper_mark_eV": -5.4}, "Bi 6p": {"electrons_per_atom": 3.3, "centre_eV": -3.72, "lower_mark_eV": -7.3, "upper_mark_eV": -1.0}, "As 4s": {"electrons_per_atom": 1.7, "centre_eV": -11.73, "lower_mark_eV": -13.1, "upper_mark_eV": -6.7}, "As 4p": {"electrons_per_atom": 3.7, "centre_eV": -4.3, "lower_mark_eV": -6.3, "upper_mark_eV": -1.4}}, "states_at_the_fermi_level_per_eV_per_atom": 0.58, "mean_states_per_eV_per_atom_in_ranges_from_the_fermi_level": {"−1.5 to 0 eV": 1.02, "−0.3 to 0 eV": 0.69, "0 to 0.3 eV": 0.53, "0 to 1.5 eV": 0.46}, "shares_at_the_fermi_level_percent": {"Ni 3d": 54, "As 4p": 19, "Bi 6p": 16, "As 4s": 3, "Bi 6s": 3, "the rest": 5}, "states_at_the_fermi_level_per_eV_per_atom_of_its_element": {"Ni 3d": 0.63, "Bi 6s": 0.064, "Bi 6p": 0.37, "As 4s": 0.07, "As 4p": 0.43}}, "structure": {"cell": {"a": 7.6, "b": 6.726, "c": 5.215}, "sites": [["Ni", "4c", 0.0847, 0.25, 0], ["Ni", "4c", 0.6753, 0.25, 0], ["Bi", "4d", 0.3746, 0.0913, 0.25], ["As", "4d", 0.12, 0.5644, 0.25]], "relaxed_in": "r²SCAN", "starting_structure": "a calculated one from the Alexandria database"}, "ground_state": {"method": "r²SCAN", "program": "our DFT code", "energy_above_hull_meV_per_atom": 68, "magnetic_order": "none"}, "notes_on_the_results": {"notes": ["Within 1.5 eV of the Fermi level the density of states, per eV and atom and averaged over about 0.1 eV, is highest (2.34) at −1.45 eV. Within 1.5 eV of the Fermi level it is lowest (0.40) at +0.80 eV."]}, "run_times": {"this_property": ["Our DFT code, r²SCAN single point with density of states (16 atoms, 210 k-points, 1,170-point k-mesh for the density of states): 88 s on 16 vCPUs (Intel Xeon)."]}}